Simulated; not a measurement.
{"formula": "Ag2Mo2O7", "space_group": "P-1", "property": "the electronic and static permittivities, Born charges and optical vibrations at Γ", "method": {"name": "the dielectric response, starting from the crystal as relaxed in RPBE", "program": "our DFT code", "run_in": "RPBE", "as_run": ["Our DFT code calculated the response to a field and the vibrations at Γ by perturbation theory in RPBE, for the relaxed crystal."], "by_quantity": ["birefringence: RPBE, of the electrons alone, at long wavelengths; in size", "refractive index: RPBE, of the electrons alone, at long wavelengths"], "in_general": "Perturbation theory gives the electronic permittivity and, except in most magnets, the Born charges. Where it can't take the ground state's functional, another stands in. Harmonic vibrations give the ions' part. Against measurements, r²SCAN's electronic permittivity was typically 5% off (HSE06's 2%), at worst 31% high or 66% low, and the top frequency 3%. Across 120 crystals, r²SCAN's static permittivity was typically 4% off below 20, and 21% above. Our DFT code gives the electrons' response and force constants. A repeat uses VASP. Our own scripts take slopes where runs give only forces or Berry phases, impose symmetry and sum rules, find the modes, and apply Gonze and Lee's formulas."}, "notes": ["Our DFT code calculated the response to a field and the vibrations at Γ by perturbation theory in RPBE, for the relaxed crystal."], "caution": "Some of these results are doubtful; see the notes after them.", "structure": {"cell": {"a": 7.139, "b": 10.987, "c": 9.576, "alpha": 115.19, "beta": 91.21, "gamma": 121.53}, "sites": [["Ag", "2i", 0.0628, 0.2635, 0.2904], ["Ag", "2i", 0.0172, 0.8284, 0.3155], ["Mo", "2i", 0.3914, 0.6731, -0.2296], ["Mo", "2i", 0.5607, 0.2761, 0.8099], ["O", "2i", -0.3048, 0.1824, 0.7123], ["O", "2i", 0.2589, 0.7636, 0.7458], ["O", "2i", 0.2669, 0.1524, 0.6883], ["O", "2i", 0.2199, 0.4621, 0.6272], ["O", "2i", 0.2945, 0.5273, 0.1627], ["O", "2i", 0.3345, 1.2305, 0.2579], ["O", "2i", 0.573, 0.2952, 0.0171]], "relaxed_in": "RPBE", "starting_structure": "a measured one from the Crystallography Open Database"}, "values": {"electronic_permittivity": 2.85, "static_permittivity": null, "refractive_index": 1.688, "birefringence": 0.332, "lowest_optical_vibration_at_Γ_in_cm⁻¹": 7, "highest_vibration_at_Γ_without_the_longitudinal_shift_in_cm⁻¹": 934, "highest_vibration_at_Γ_with_the_longitudinal_shift_in_cm⁻¹": 946}, "notes_on_the_results": {"notes": ["Electronic permittivity ε∞, with the ions held: principal values of 2.35, 2.72 and 3.48, with a mean of 2.85. Well below the gap and above the vibrations, the mean gives a refractive index of 1.688, and the birefringence is 0.332.", "Born charges in e, as means over directions, with their range over an element's sites: Ag +1.11 to +1.14, Mo +3.65 to +3.69, O −2.04 to −0.94.", "The static permittivity is too unsure to count as a result. A polar vibration, at 15 cm⁻¹, is too near zero to tell whether the crystal would distort, since for such a vibration a real frequency under 20 cm⁻¹ can't be told from an imaginary one. As calculated, the static permittivity would be principal values of 4.26, 4.94 and 11.2, with a mean of 6.81. The polar vibrations' mean frequency, weighted by what each adds and taken over inverse squares, is only roughly 23 cm⁻¹.", "Optical vibrations at Γ, without the longitudinal shift, run from 7 to 934 cm⁻¹, and number 63. The lowest one's kinetic energy is 63% Ag, 23% Mo and 14% O, and the highest one's 92% O. With the field that a long polar wave brings, the highest frequency in any direction is 946 cm⁻¹, and that vibration's kinetic energy is 86% O and 14% Mo."], "on_the_method": {"caveats": ["The static permittivity is too unsure to count as a result. A polar vibration, at 15 cm⁻¹, is too near zero to tell whether the crystal would distort, since for such a vibration a real frequency under 20 cm⁻¹ can't be told from an imaginary one."]}}, "run_times": {"this_calculation": ["Our DFT code, RPBE DFPT Γ-point phonons, permittivity and Born charges with their ground state (22 atoms, 36 k-points, further k-points of its own for the field's response): 64 s on 16 vCPUs (AMD EPYC)."]}}